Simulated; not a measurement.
{"formula": "Ti6Mn5In", "space_group": "Immm", "property": "electric field gradients and quadrupole couplings", "method": {"name": "r²SCAN", "program": "dft", "known_error": "In our tests on 74 crystals, none a known magnet or with a U, 83 quadrupole couplings lay typically 10% from the measured ones, but small ones can be far off, and in four salts with nearly degenerate d orbitals Fe's Mössbauer splittings were mostly 1.6 to 3 times too large."}, "notes": ["The gradients are for atoms at rest. Vzz is the tensor's principal value of largest size. A coupling is the size of eQVzz/h, for the isotope's tabulated quadrupole moment Q (Stone, IAEA, INDC(NDS)-0833, 2021). A site's number counts its element's sites in the structure's order.", "Spin–orbit coupling is left out, which can move the gradients at and beside In. In our tests it moved some heavy elements' by next to nothing, and Bi's in Bi₂Se₃ by over half.", "The gradients are those of the magnetic state, whose order, uneven filling of the orbitals or slight distortion can give a site a gradient or an asymmetry that the structure's symmetry forbids. Where it makes a site's atoms differ, the largest is given. An NQR line leaves out the hyperfine field of that order, which would split it.", "The remaining notes are on the crystal's structure and ground state.", "r²SCAN can give a metal moments that are too large, or that the real one lacks, and can choose the wrong order.", "r²SCAN's large moments on Mn made several metals' volumes over 5% too large in our tests."], "caution": "Some of these results are doubtful; see the notes after them.", "values": {"sites": {"Ti1": {"Vzz_1e21_V_per_m2": -0.88, "asymmetry": 0.65, "isotope": "49Ti", "quadrupole_coupling_size_MHz": 5.25, "highest_NQR_line_MHz": 1.08}, "Ti2": {"Vzz_1e21_V_per_m2": 1.21, "asymmetry": 0.78, "isotope": "49Ti", "quadrupole_coupling_size_MHz": 7.23, "highest_NQR_line_MHz": 1.45}, "Mn1": {"Vzz_1e21_V_per_m2": 2.31, "asymmetry": 0.21, "isotope": "55Mn", "quadrupole_coupling_size_MHz": 18.4, "highest_NQR_line_MHz": 5.48}, "Mn2": {"Vzz_1e21_V_per_m2": 1.4, "asymmetry": 0.28, "isotope": "55Mn", "quadrupole_coupling_size_MHz": 11.2, "highest_NQR_line_MHz": 3.31}, "Mn3": {"Vzz_1e21_V_per_m2": -1.33, "asymmetry": 0.94, "isotope": "55Mn", "quadrupole_coupling_size_MHz": 10.6, "highest_NQR_line_MHz": 2.83}, "In": {"Vzz_1e21_V_per_m2": 0.84, "asymmetry": 0.3, "Vzz_axis": "along b", "isotope": "115In", "quadrupole_coupling_size_MHz": 15.7, "highest_NQR_line_MHz": 2.6}}}, "structure": {"cell": {"a": 4.393, "b": 6.419, "c": 13.264}, "sites": [["Ti", "4g", 0, 0.2159, 0], ["Ti", "8l", 0, 0.2666, 0.3285], ["Mn", "2b", 0, 0.5, 0.5], ["Mn", "4i", 0, 0, 0.1727], ["Mn", "4j", 0.5, 0, 0.3346], ["In", "2c", 0.5, 0.5, 0]], "relaxed_in": "r²SCAN", "starting_structure": "a guess, made by putting other elements into a known structure and scaling its cell"}, "ground_state": {"method": "r²SCAN", "program": "dft", "energy_above_hull_meV_per_atom": 51, "magnetic_order": "ferrimagnetic"}, "notes_on_the_results": {"notes": ["By Löwdin's projections, In's p orbital along the axis of Vzz holds 1.00 electrons, and the two across it 1.05 each on average. These counts move charge from anions to cations, so they compare only between sites with like neighbours, and to about 0.03 electron. In our tests an imbalance of under 0.2 electron followed the gradient poorly.", "At Ti1, Ti2, Mn1, Mn2 and Mn3, a coarser mesh of k-points may change the gradient by up to a quarter, or by 0.04 × 10²¹ V/m² where it is small.", "Where the asymmetry is near 1, Vzz's sign and axis say little."]}, "run_times": {"this_property": ["r²SCAN single point with electric field gradients, 2 runs (12 atoms, spin-polarised): 42 s (480 k-points) and 77 s (1,024 k-points) on 16 vCPUs (AMD EPYC).", "r²SCAN single point (12 atoms, 480 k-points, spin-polarised): 37 s on 16 vCPUs (AMD EPYC).", "Together these used 42 vCPU-minutes."]}}